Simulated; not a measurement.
{"material": "amorphous Si₆₂N₃₂H₆ at 2.383 g/cm³", "nominal_atomic_percent": {"H": 6.0, "N": 32.0, "Si": 62.0}, "how_its_cells_were_made": "Learned potentials (NEPs) cooled 6 melts of about 105 atoms (starting temperature 3400 to 3700 K) at 7.4 to 33 K/ps, at the stated density. Of several coolings of each, the amorphous one of lowest energy was annealed by the learned potential PET-MAD. The amorphous ones were 6 from NEP89. VASP, in r²SCAN+rVV10 without spin, then relaxed each glass's atoms at 0 K. Springs hindered gas molecules from forming while it was hot. The density is an input. So fast a quench leaves far more dangling bonds than a real film has, and the composition may really crystallise or unmix.", "cell": "Number 1 of 6. One cell's values scatter about the glass's.", "atoms_in_the_cell": {"H": 6, "N": 34, "Si": 65}, "structure": {"method": "A learned potential's quench, last relaxed in r²SCAN+rVV10 by our DFT code.", "cubic_cell_side_angstrom": 11.716, "positions_angstrom": {"H": [[11.47, 8.41, 7.49], [4.63, 5.29, 10.46], [9.48, 5.74, 10.38], [6.57, 4.99, 9.17], [7.62, 4.41, 2.91], [3.95, 7.24, 3.01]], "N": [[4.21, 2.62, 2.91], [1.64, 8.34, 1.42], [3.63, 9.92, 0.02], [0.06, 0.47, 9.19], [11.07, 7.05, 2.44], [4.5, 9.07, 8.83], [0.13, 2.71, 11.32], [0.16, 5.76, 9.07], [3.42, 5.89, 5.14], [9.74, 2.25, 9.56], [7.27, 2.52, 10.84], [10.5, 9.73, 1.26], [2.29, 4.19, 10.22], [1.87, 8.24, 4.24], [2.07, 7.87, 10.2], [0.31, 0.54, 1.78], [0.88, 10.22, 11.11], [4.62, 3.04, 0.08], [2.85, 0.28, 10.02], [9.43, 1.35, 0.68], [6.74, 1.84, 1.81], [2.4, 10.84, 3.28], [10.92, 7.89, 10.81], [0.76, 5.81, 0.13], [2.2, 3.66, 1.22], [1.78, 5.84, 2.79], [2.44, 5.09, 7.5], [5.39, 0.45, 11.37], [5.1, 6.09, 6.98], [3.05, 0.91, 1.1], [2.7, 7.92, 7.11], [1.71, 10.03, 8.45], [0.58, 3.04, 8.37], [8.08, 11.62, 10.42]], "Si": [[2.19, 9.03, 5.78], [6.34, 8.45, 1.9], [2.88, 0.96, 6.33], [3.81, 0.58, 8.55], [5.39, 10.58, 8.41], [5.78, 1.98, 3.32], [1.36, 11.17, 9.72], [7.26, 10.43, 2.71], [6.35, 3.34, 5.17], [1.96, 0.62, 2.43], [10.96, 9.61, 11.29], [2.7, 2.44, 3.93], [1.42, 4.55, 8.75], [6.85, 10.68, 6.39], [1.26, 4.11, 11.6], [9.9, 8.33, 2.16], [5.22, 9.12, 0.01], [4.85, 2.71, 8.56], [10.51, 5.52, 7.86], [8.6, 2.69, 6.18], [9.61, 0.06, 3.98], [3.36, 6.36, 6.87], [8.15, 7.17, 1.15], [3.7, 11.69, 11.53], [9.25, 10.43, 9.8], [11.26, 10.8, 2.45], [2.29, 4.16, 5.92], [11.09, 1.92, 1.07], [0.94, 2.4, 6.7], [9.3, 7.14, 10.84], [6.3, 6.32, 8.19], [1.46, 9.38, 2.93], [8.7, 1.52, 10.8], [5.75, 11.41, 4.34], [8.15, 5.8, 3.04], [0.86, 6.75, 1.62], [1.57, 4.1, 2.78], [4.31, 2.85, 6.29], [5.65, 8.03, 9.7], [5.26, 5.61, 5.27], [11.52, 5.19, 5.6], [6.41, 11.01, 10.54], [8.24, 0.83, 1.99], [0.44, 9.73, 7.25], [3.39, 10.89, 4.79], [9.11, 3.46, 8.39], [2.12, 9.04, 11.59], [8.49, 7.1, 7.49], [4.01, 3.94, 10.37], [11.49, 2.13, 9.66], [0.56, 6.84, 10.4], [7.68, 8.51, 5.66], [9.01, 9.48, 4.01], [2.76, 6.8, 3.78], [10.77, 2.97, 5.21], [6.01, 2.0, 0.19], [10.44, 5.75, 3.5], [8.02, 8.47, 9.36], [11.05, 3.5, 2.9], [6.51, 7.21, 4.02], [10.59, 11.35, 8.06], [8.93, 0.34, 6.31], [6.97, 3.29, 9.31], [2.77, 8.69, 8.71], [3.52, 2.59, 1.31]]}}, "density": {"method": "It's an input.", "g_per_cm3": 2.38}, "pressure": {"method": "The static pressure at that density, in r²SCAN+rVV10 by our DFT code.", "known_error": "It was within 1.5 GPa of VASP's in 19 films. It depends on the quench, and isn't a prediction of a deposited film's stress.", "gpa": -5.5}, "thermal_conductivity": {"method": "Calculated by the harmonic theory of Allen and Feldman, in r²SCAN+rVV10 without spin, by our plane-wave PAW DFT code. That relaxed the cell's atoms again at its volume, to 0.003 eV/Å, and found its force constants by perturbation theory, at 500 eV and the k-point (¼, ¼, ¼). They were interpolated to 4×4×4 wavevectors, with the long-ranged forces of the Born charges. A mode's diffusivity sums its couplings to the others by the heat flux, and we gave that sum's delta function a Gaussian's standard deviation of 1.3 meV, which is four spacings of the lower half of the modes. The modes have Bose–Einstein statistics, and the structure is frozen at every temperature. Anharmonicity, the long free paths of sound waves, any electrons' heat and a film's interfaces are left out.", "known_error": "It failed its check, and can read far too low. For 17 films of silicon nitride, silicon and carbon at room temperature, it gave a median 0.7 of the measured value, and 0.4 to 1.0 for eight in ten. It told them apart no better than one constant does. Hydrogenated silicon came out at a third of the measured value, and a bulk diamond-like carbon at under a tenth. Three carbon films read 0.8 to 1.5 at room temperature, and 0.4 to 0.9 at 100 K.", "cautions": ["Some of these results are doubtful; see the notes after them."], "at_300_k_w_per_m_k": 0.834, "along_x_y_and_z_at_300_k_w_per_m_k": [0.894, 0.733, 0.875], "by_temperature_w_per_m_k": {"100 K": 0.407, "150 K": 0.587, "200 K": 0.704, "250 K": 0.781, "300 K": 0.834, "400 K": 0.899, "500 K": 0.934, "600 K": 0.956}, "notes_on_the_results": {"cautions": ["In this cell, halving or doubling the Gaussian changes the value at 100 K by 14%."]}}, "dielectric_response": {"method": "Perturbation theory in r²SCAN+rVV10 by our DFT code, on a shifted 2×2×2 mesh, with the ions' part from the harmonic modes at Γ. One soft mode can dominate that part in a cell.", "known_error": "These weren't checked against measurements, and defect levels in a quenched cell's gap can inflate them. In 16 cells the electronic constant was a median 7% above that of a method in VASP, and the static one 11%.", "electronic_dielectric_constant": 8.92, "static_dielectric_constant": 12.6, "mean_born_charges_e": {"H": -0.73, "N": -3.08, "Si": 1.68}}, "run_times": ["r²SCAN+rVV10 relaxation, perturbation theory with a field and Allen–Feldman sums in our DFT code (105 atoms): 955 s on 16 vCPUs (AMD EPYC)."]}